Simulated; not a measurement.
{"formula": "AuAlTe2", "space_group": "Ibam", "property": "spin–orbit splittings at the band edges", "method": {"name": "r²SCAN with spin–orbit coupling", "program": "dft", "known_error": "In our tests on 11 semiconductors with no atom heavier than tellurium, r²SCAN's split-off energies were typically 5% under the measured ones (in Carrier and Wei, arXiv:cond-mat/0403409), while its gaps are usually too narrow, and its spin splittings have had only one test against measurement (Sakano et al., arXiv:1205.3005)."}, "notes": ["The bands, and so the gap, were made self-consistent with spin–orbit coupling, with no atom moved.", "The crystal has an inversion, which with time reversal keeps every level twofold, so no band's spins are split.", "Coordinates of k are in the reciprocal axes of the conventional cell.", "The remaining notes are on the crystal's structure and ground state.", "Without spin–orbit coupling, a narrow gap in r²SCAN+rVV10 of a compound of Sb, Te, Hg or Tl can be too wide as well as too narrow."], "caution": "The crystal's structure or ground state is in some doubt; see the notes after the results.", "values": {"r²SCAN_gap_without_the_coupling_eV": 1.11, "r²SCAN_gap_with_the_coupling_eV": 1.03, "valence_top_at": "zone-boundary point k = (0, 1, 0)", "conduction_bottom_at": "zone-boundary point k = (0, 1, 0)", "valence_spin_splitting_meV": 0, "valence_spin_splitting_coefficient_α_eV_Å": 0, "conduction_spin_splitting_meV": 0, "conduction_spin_splitting_coefficient_α_eV_Å": 0}, "structure": {"cell": {"a": 7.119, "b": 9.928, "c": 6.623}, "sites": [["Au", "4c", 0, 0, 0], ["Al", "4b", 0.5, 0, 0.25], ["Te", "8j", 0.2004, 0.3496, 0]], "relaxed_in": "r²SCAN+rVV10", "starting_structure": "a calculated one from the Open Quantum Materials Database"}, "ground_state": {"method": "r²SCAN+rVV10", "program": "dft", "energy_above_hull_meV_per_atom": 7, "magnetic_order": "none"}, "notes_on_the_results": {"notes": ["Without the coupling, neither edge is a threefold level that lies clear of the other bands, so no split-off energy is given.", "The remaining notes are on the crystal's structure and ground state.", "Learned potentials relaxed some other structures of this formula and put them higher, and DFT didn't calculate them, so one may still be lower."]}, "run_times": {"this_property": ["r²SCAN single point, 2 runs (8 atoms): 8 s (48 k-points) and 13 s (192 k-points) on 4 vCPUs (AMD EPYC).", "r²SCAN single point with band energies, 2 runs (8 atoms, 48 k-points): 8 s (bands at 4 k-points) and 14 s (bands at 70 k-points) on 4 vCPUs (AMD EPYC).", "r²SCAN+SOC single point with band energies (8 atoms, 48 k-points, with a search for the band edges over many further k-points): 15 s on 16 vCPUs (AMD EPYC).", "Together these used 6.9 vCPU-minutes."]}}